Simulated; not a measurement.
{"formula": "MgVBr4", "space_group": "P2/m", "property": "magnetic ordering temperature, exchange couplings and magnons", "method": {"name": "r²SCAN+U+rVV10 (U = 1 eV on V) fit to collinear orders' energies, with a classical Monte Carlo", "program": "The DFT code and UppASD 6.0.2", "known_error": "On oxides and fluorides with a U it was mostly too low, and came within a quarter of the measured ordering temperature for 7 of 9 in our first test but only 1 of 11 in a second, where it gave 0.1 to 2 times the measured one, and it was far too high for a ferromagnetic iodide."}, "notes": ["The couplings are from the energies of collinear orders, with the relaxed crystal held. 18 runs were made, in cells of up to 24 atoms. The k-meshes have 16 to 36 points.", "The magnons are from linear spin-wave theory without anisotropy.", "The Curie–Weiss temperature is much rougher than an ordering temperature, and can have the wrong sign where couplings compete.", "A coupling's neighbours are the number of such pairs that an atom of its first site has, on average.", "With the same couplings, quantum spins S would have mean-field and Curie–Weiss temperatures (S + 1)/S times as large as these classical ones.", "With a U the couplings and magnons may still be too strong. Classical spins order too low, which can hide that in the temperature.", "The remaining notes are on the crystal's structure and ground state.", "In our tests on five chlorides and bromides, the gap in r²SCAN with a U was up to 1.5 eV too narrow.", "r²SCAN+U+rVV10 can choose the wrong magnetic order, or give one to a crystal that really has none."], "structure": {"cell": {"a": 6.603, "b": 3.796, "c": 6.233, "beta": 89.84}, "sites": [["Mg", "1a", 0, 0, 0], ["V", "1e", 0.5, 0.5, 0], ["Br", "2m", 0.3347, 0, 0.76], ["Br", "2n", 0.1683, 0.5, 0.2406]], "relaxed_in": "r²SCAN+U+rVV10 (U = 1 eV on V)", "starting_structure": "a calculated one from the Alexandria database"}, "values": {"neel_temperature_K": 12, "mean_field_temperature_K": 33, "curie_weiss_temperature_K": -38, "model_keeps_the_order": true, "magnon_bandwidth_meV": 5.7, "fastest_magnon_speed_km_per_s": 3.2, "slowest_magnon_speed_km_per_s": 0.83, "mean_spins_with_what_they_induce_μB": {"V": 3.0}, "chief_couplings": [{"pair": "V–V", "distance_Å": 3.8, "neighbours": 2, "spins": "opposed", "J_meV": -4.07}, {"pair": "V–V", "distance_Å": 6.23, "neighbours": 2, "spins": "opposed", "J_meV": -0.03}, {"pair": "V–V", "distance_Å": 6.6, "neighbours": 2, "spins": "parallel", "J_meV": -0.18}, {"pair": "V–V", "distance_Å": 7.3, "neighbours": 4, "spins": "parallel", "J_meV": 0.03}, {"pair": "V–V", "distance_Å": 7.59, "neighbours": 2, "spins": "parallel", "J_meV": -0.19}, {"pair": "V–V", "distance_Å": 7.62, "neighbours": 4, "spins": "opposed", "J_meV": -0.25}]}, "ground_state": {"method": "r²SCAN+U+rVV10", "program": "dft", "energy_above_hull_meV_per_atom": 0, "magnetic_order": "antiferromagnetic"}, "notes_on_the_results": {"notes": ["They are fitted to E = −Σ J e·e over pairs of unit vectors, so a positive J favours parallel spins. There are 6 couplings, out to 7.6 Å, which take in those of longer bonds. The fit misses the energies by 0.01 meV per spin, where those energies span 9.3 meV per spin.", "All of one atom's couplings add up to: V +8.59 meV. In such a sum each counts as positive where it favours this order. In the model, parallel spins lie 9.2 meV per spin above this order, with the structure held.", "In the model this order is stable against every small turn, so no spiral, canting or other order lies lower."]}, "run_times": {"this_property": ["r²SCAN+U+rVV10 single point, 14 runs (12 atoms, spin-polarised): from 18 s to 34 s (both of those: 30 k-points) on 4 vCPUs (Intel Xeon), summing to 6.3 min.", "r²SCAN+U+rVV10 single point, 4 runs (24 atoms, 16 k-points, spin-polarised): 11 to 18 s each on 16 vCPUs (Intel Xeon), summing to 52 s.", "UppASD, classical Heisenberg Monte Carlo temperature scan with the model's ground state and spin waves (2 spins and 16 couplings per cell, supercells of some thousands of spins): 26 s on 16 vCPUs (AMD EPYC).", "Together these used 46 vCPU-minutes."]}}